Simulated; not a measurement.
{"subject": "Diffusion of one Ni adatom on Cu(111)", "series": ["Adatoms on Cu(111), in which the adatom changes", "Ni adatoms on metals' close-packed faces, in which the substrate's metal changes"], "substrate": "The cell has Cu₆₄ and one adatom, in 10.07 × 10.07 Å at 60°, and is 21.7 Å high. It was cut from the fcc crystal (a = 3.561 Å in r²SCAN+rVV10), with close-packed rows along x, and its lowest 32 atoms are held. The clean slab was relaxed in each semilocal method, also from one random shake, which found nothing lower by over 0.02 eV. No other reconstruction was tried, whatever the real face does.", "method": {"r²SCAN+rVV10": "Plane-wave PAW in the DFT code, with a cutoff of 510 eV (the middle of a smooth one), 3 × 3 k-points centred on Γ, Gaussian smearing of 0.15 eV extrapolated to zero, and a dipole correction. Spin is collinear, with a free moment. Each site and saddle is converged to 0.03 eV/Å on DFT's own forces, and each saddle's DFT curvature along its path is negative or nearly zero, unless a doubt says otherwise. Forces had an SCF tolerance of 1e-6 eV an atom, which is looser than the default. Each energy had the default, and the program's search for lower electronic states.", "PBEsol": "Converged in the same way at its own lattice constant (+0.1%), with a cutoff of 420 eV. Its points began at r²SCAN+rVV10's, and it had no search of its own for other sites or paths.", "RPBE": "Converged in the same way at its own lattice constant (+3.2%), with a cutoff of 420 eV. Its points began at r²SCAN+rVV10's, and it had no search of its own for other sites or paths.", "search": "The learned potential PET-OMat-S v1.0.0, corrected to this case's 10 r²SCAN+rVV10 points, proposed the structures. From 6 unlike places it found 2 sites and traced 1 path between sites, and 4 exchanges with one surface atom, of which DFT followed the lowest if it came within about 0.6 eV of the hops. Every energy here is DFT's, but which sites a saddle joins, and the stability of each point in other directions, rest on that corrected potential. An exchange that DFT didn't follow can still end far below the adatom's lowest site.", "left_out": "The energies have no zero-point or thermal part, and no spin–orbit coupling. The cell is neutral, and the surface has no defects but those named."}, "known_errors": ["Against 87 measured barriers on flat faces, mostly of metals, r²SCAN+rVV10's median error is 26% (0.08 eV), more often too high than too low, which misses our mark of 20%. Between cases that share an adatom or a substrate and differ by over 0.1 eV, it has the right order in 169 of 186 pairs, with a mean error of 47% of the mean difference. The measurements have errors too, and those of different laboratories sometimes differ severalfold. On the 67 that all three have, the median errors are 25% in r²SCAN+rVV10, 26% in PBEsol and 19% in RPBE.", "Against 26 measured adsorption energies of metal atoms, nearly all on metals, r²SCAN+rVV10's median error is 26% (0.53 eV; always guessing the measured median gives 15%), and it binds too strongly in 21. That misses our mark of 10%.", "A harder search from other starts, begun on another potential, was made for 24 random cases of this sort. It changed none of 31 barriers by over 0.03 eV, and 2 more had a value in only one of the searches. Rearranged structures are only met by chance, and it met one over 0.1 eV below the usual search's lowest in 1 of those cases. In one its lowest site was 1.6 eV (20%) higher.", "In 15 random cases on flat metals, two more layers with a finer k-mesh and more vacuum changed barriers by a mean of 0.01 eV (2% of their mean size) and at most 0.03 eV, and adsorption energies by a mean of 0.04 eV (1% or less of their mean size) and at most 0.14 eV. In 1 case the larger cell gave no barrier. In one more the two cells' lowest sites were unlike structures, 2.8 eV apart.", "In 11 random cases on flat metals, a wider cell changed barriers by a mean of 0.01 eV (3% of their mean size) and at most 0.07 eV, and adsorption energies by a mean of 0.04 eV (1% of their mean size) and at most 0.11 eV. In one more the two cells' lowest sites were unlike structures, 1.1 eV apart."], "meanings": "An adsorption energy is from the clean slab and the free atom, and is negative where the atom binds. A barrier for hopping is the highest saddle on the lowest route that was found from the adatom's lowest site to a copy of it, less that site's energy. A structure counts as rearranged, and not as a site, if an atom of the slab has left its place, or if the adatom lies over 2 Å below where it would touch the slab from above (by covalent radii).", "energies_eV": {"barrier for hopping, in the easiest direction": {"r²SCAN+rVV10": 0.054, "PBEsol": 0.05, "RPBE": 0.042}, "adsorption energy": {"r²SCAN+rVV10": -3.138, "PBEsol": -3.609, "RPBE": -2.583}}, "agreement_between_methods": ["The barrier for hopping spans 0.012 eV among these 3 methods, or 25% of their mean size.", "The adsorption energy spans 1.026 eV among these 3 methods, or 33% of their mean size.", "They agree on the sign of each energy that more than one of them gives."], "rates_per_second": {"about": "At 25, 100, 250 and 400 °C, for crossing one copy of that saddle from the site that its barrier counts from, by transition-state theory with no tunnelling or recrossing. Every method takes r²SCAN+rVV10's prefactors, which treat the adatom alone, on a held slab, as a quantum harmonic oscillator. The prefactors haven't been checked against measurements, and an error of 0.1 eV in a barrier changes a rate 49-fold at 25 °C and 5.6-fold at 400 °C.", "hopping, in the easiest direction": {"prefactor": "2.1e12, 2.1e12, 2.1e12, 2.1e12 (from vibrations of 2.8, 3.0 and 6.0 THz at the site, and 3.9 and 6.0 THz across the saddle)", "note": "The barrier is under 3 kT from 25 °C in r²SCAN+rVV10, PBEsol and RPBE. The motion is then no longer by separate hops, and the rate is only a scale.", "r²SCAN+rVV10": "2.6e11, 4.0e11, 6.5e11, 8.5e11", "PBEsol": "3.1e11, 4.5e11, 7.1e11, 9.1e11", "RPBE": "4.2e11, 5.8e11, 8.5e11, 1.0e12", "fastest_over_slowest": "1.6, 1.5, 1.3, 1.2"}}, "routes_in_r²SCAN+rVV10": {"barrier for hopping, in the easiest direction": "Routes of this height span the whole plane. On the corrected potential one of them has 2 moves, of 1.5 and 1.4 Å, and advances by (1.3, -2.2) Å."}, "sites_and_saddles_in_r²SCAN+rVV10": {"lowest site": {"place": "an fcc hollow (above no atom of the second layer)", "nearest_neighbours_A": "1 Cu at 2.33, 1 Cu at 2.34, 1 Cu at 2.37", "height_over_the_clean_slab's_outermost_atom_A": 1.8, "most_displaced_atom_of_the_slab": "Cu, by 0.05 Å", "adatom's_Bader_charge_e": 0.11, "adatom's_Hirshfeld_moment_muB": 1.07, "cell's_moment_muB": 1.07, "change_in_the_work_function_eV": -0.46, "atoms_around_the_adatom_A": "Ni 0.00 0.00 0.00; Cu -0.04 1.46 -1.82; Cu 1.25 -0.78 -1.81; Cu -1.32 -0.77 -1.80; Cu 2.46 1.41 -1.76; Cu -2.55 1.41 -1.77; Cu -0.04 -2.93 -1.77; Cu 1.21 0.69 -3.84; Cu -1.30 0.69 -3.84; Cu -0.04 -1.49 -3.84"}, "saddle of the hop": {"energy_over_the_lowest_site_eV": 0.054, "place": "a bridge", "nearest_neighbours_A": "2 Cu at 2.29, 1 Cu at 2.66, 1 Cu at 2.74", "height_over_the_clean_slab's_outermost_atom_A": 1.78, "most_displaced_atom_of_the_slab": "Cu, by 0.12 Å", "adatom's_Bader_charge_e": 0.11, "adatom's_Hirshfeld_moment_muB": 1.08, "cell's_moment_muB": 1.07, "change_in_the_work_function_eV": -0.44, "adatom's_rough_share_of_the_motion_along_the_path": 0.98, "atoms_around_the_adatom_A": "Ni 0.00 0.00 0.00; Cu 0.63 -1.18 -1.85; Cu -0.72 1.14 -1.85; Cu 1.78 1.04 -1.69; Cu -1.88 -1.07 -1.68; Cu 3.11 -1.12 -1.77; Cu 0.58 3.27 -1.77; Cu -0.68 -3.30 -1.77; Cu -3.21 1.08 -1.77; Cu 0.58 0.35 -3.84; Cu 1.85 -3.31 -1.79"}, "other site 1": {"energy_over_the_lowest_site_eV": 0.013, "place": "an hcp hollow (above an atom of the second layer)", "nearest_neighbours_A": "2 Cu at 2.34, 1 Cu at 2.36", "height_over_the_clean_slab's_outermost_atom_A": 1.81, "most_displaced_atom_of_the_slab": "Cu, by 0.04 Å", "adatom's_Bader_charge_e": 0.11, "adatom's_Hirshfeld_moment_muB": 1.07, "cell's_moment_muB": 1.08, "change_in_the_work_function_eV": -0.47, "atoms_around_the_adatom_A": "Ni 0.00 0.00 0.00; Cu -0.04 -1.47 -1.82; Cu 1.25 0.77 -1.82; Cu -1.32 0.76 -1.81; Cu 2.47 -1.43 -1.77; Cu -2.54 -1.43 -1.78; Cu -0.03 2.92 -1.78; Cu -0.03 0.02 -3.86"}}, "clean_surface": {"work_function_eV": {"r²SCAN+rVV10": 4.93, "PBEsol": 4.93, "RPBE": 4.6}, "top_layer's_d_band_centre_from_the_Fermi_level_eV": {"r²SCAN+rVV10": {"Cu": -2.63}}}, "free_atom": {"moment_muB": {"r²SCAN+rVV10": 2.0, "PBEsol": 2.0, "RPBE": 2.0}}, "run_times": ["r²SCAN+rVV10 relaxation of a bulk metal in the DFT code (1 atoms): 8 s on 8 vCPUs (AMD EPYC).", "r²SCAN+rVV10 relaxation of a clean slab (64 atoms): 268 s on 16 vCPUs (AMD EPYC).", "search for sites and paths on the learned potential PET-OMat-S v1.0.0 (65 atoms): 133 s on 8 vCPUs (AMD EPYC).", "r²SCAN+rVV10 single points that steer the search in the DFT code, 3 runs (65 atoms): 367 to 728 s each on 16 vCPUs (Intel Xeon, Intel Xeon 6975P-C).", "search for sites and paths on the learned potential PET-OMat-S v1.0.0, corrected to the DFT points so far, 2 runs (65 atoms): 128 to 165 s each on 8 vCPUs (AMD EPYC).", "r²SCAN+rVV10 points that settle a minimum, and its search for lower states, in the DFT code, 2 runs (65 atoms): 684 to 1,210 s each on 16 vCPUs (AMD EPYC, Intel Xeon).", "r²SCAN+rVV10 points that settle a saddle, and its search for lower states, in the DFT code (65 atoms): 11,492 s on 16 vCPUs (Intel Xeon).", "r²SCAN+rVV10 single point of a clean slab, with the search for lower states, in the DFT code (64 atoms): 305 s on 16 vCPUs (AMD EPYC).", "r²SCAN+rVV10 states of a free atom in the DFT code (1 atoms): 150 s on 8 vCPUs (AMD EPYC).", "r²SCAN+rVV10 single points for the adatom's vibrations in the DFT code, 2 runs (65 atoms): 826 to 1,125 s each on 16 vCPUs (AMD EPYC, Intel Xeon).", "PBEsol relaxation of a bulk metal in the DFT code (1 atoms): 7 s on 8 vCPUs (AMD EPYC).", "PBEsol relaxation of a clean slab, 2 runs (64 atoms): 11 to 136 s each on 16 vCPUs (AMD EPYC).", "PBEsol single point of a clean slab, with the search for lower states, in the DFT code (64 atoms): 141 s on 16 vCPUs (AMD EPYC).", "PBEsol states of a free atom in the DFT code (1 atoms): 58 s on 8 vCPUs (AMD EPYC).", "PBEsol points that settle a minimum, and its search for lower states, in the DFT code, 2 runs (65 atoms): 367 to 575 s each on 16 vCPUs (AMD EPYC).", "PBEsol points that settle a saddle, and its search for lower states, in the DFT code (65 atoms): 376 s on 16 vCPUs (Intel Xeon).", "RPBE relaxation of a bulk metal in the DFT code (1 atoms): 6 s on 8 vCPUs (AMD EPYC).", "RPBE relaxation of a clean slab, 2 runs (64 atoms): 14 to 157 s each on 16 vCPUs (AMD EPYC).", "RPBE single point of a clean slab, with the search for lower states, in the DFT code (64 atoms): 157 s on 16 vCPUs (AMD EPYC).", "RPBE states of a free atom in the DFT code (1 atoms): 18 s on 8 vCPUs (AMD EPYC).", "RPBE points that settle a minimum, and its search for lower states, in the DFT code, 2 runs (65 atoms): 345 to 365 s each on 16 vCPUs (Intel Xeon 6975P-C).", "RPBE points that settle a saddle, and its search for lower states, in the DFT code (65 atoms): 500 s on 16 vCPUs (Intel Xeon)."]}